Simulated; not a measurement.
{"series": "Al(CH3CH(CH2)CH3)Cl* (CH3CH(CH2)CH3 is isobutyl, C4H9), on the clean faces of conductors", "what_changes": "the face", "about": "These values are gathered from the members' own records, and the series may have further members that aren't given here. A pair of members is compared in the methods that have both. The methods disagree on it if two put it in opposite orders, each by more than any stated margin, and it's otherwise too close to tell if one is within that margin. Signs are counted likewise. A percentage is null where the mean size is within the margin. Agreement between methods doesn't show that they're right.", "quantities": [{"quantity": "the energy of Al(solid) + 4 CH4(g) + HCl(g) → Al(CH3CH(CH2)CH3)Cl* + 4 H2(g), in eV", "methods_and_checks": ["Plane-wave PAW DFT. rev-vdW-DF2 made the structures and vibrations, from starts that learned potentials proposed, and r²SCAN+rVV10, optB88-vdW and RPBE are single points on those structures. optB88-vdW is close kin to rev-vdW-DF2, so their agreement shows little, and RPBE has no dispersion, so it binds large fragments too weakly. A star marks what is adsorbed. Each fragment is alone in its cell on a clean face, where a film that grows is crowded and rough. Energies are electronic, with no zero-point energy unless they say so. Against 9 binding energies of H, O and small molecules on Ru, Rh and Ir, derived from measurements, the mean absolute error was 0.33 eV (29% of the mean size) in rev-vdW-DF2, 0.49 (43%) in r²SCAN+rVV10, 0.33 (29%) in optB88-vdW and 0.29 (25%) in RPBE. In rev-vdW-DF2, all of them were too strong. RPBE's error is mostly that of NH₃ and two alkanes, which it binds too weakly or not at all. In rev-vdW-DF2, 7 differences between them of over 0.2 eV (0.61 on average) were 25% off, and 100% had the right sign. So rev-vdW-DF2 missed our pass mark (0.2 eV and 25%, with differences under 50% off and 85% right in sign). Trends between faces are barely tested. No measured case had a halogen, a precursor or a large ligand, or was on Mo or a compound. In all 26 whole reactions that were checked against tabulated enthalpies (of metal halides, carbonyls and RuO₄), all four methods put the way from the gaseous precursor to the film too far uphill, by a mean 1.6 to 1.9 eV a molecule (47% to 57% of the mean size). Their spread doesn't show this error, and how it's shared among the steps is unknown."], "members": [{"member": "Al₃Sc(111)", "rev-vdW-DF2": 0.01, "r²SCAN+rVV10": 0.25, "optB88-vdW": -0.21, "RPBE": 1.51}, {"member": "Al₃Ta(110)", "rev-vdW-DF2": 0.31, "r²SCAN+rVV10": 0.54, "optB88-vdW": 0.13, "RPBE": 1.71}, {"member": "Al₃Ti(110)", "rev-vdW-DF2": 0.1, "r²SCAN+rVV10": 0.34, "optB88-vdW": -0.07, "RPBE": 1.48}, {"member": "CoAl(110)", "rev-vdW-DF2": -0.45, "r²SCAN+rVV10": -0.38, "optB88-vdW": -0.64, "RPBE": 1.14}, {"member": "D0₂₃-ZrAl₃(110)", "rev-vdW-DF2": 0.11, "r²SCAN+rVV10": 0.37, "optB88-vdW": -0.06, "RPBE": 1.49}, {"member": "IrAl(110)", "rev-vdW-DF2": -0.64, "r²SCAN+rVV10": -0.52, "optB88-vdW": -0.87, "RPBE": 0.88}, {"member": "NiAl(100)", "rev-vdW-DF2": -0.25, "r²SCAN+rVV10": -0.01, "optB88-vdW": -0.51, "RPBE": 1.1}, {"member": "NiAl(110)", "rev-vdW-DF2": 0.02, "r²SCAN+rVV10": 0.16, "optB88-vdW": -0.2, "RPBE": 1.5}, {"member": "Ni₂Al₃(10-11)", "rev-vdW-DF2": 0.11, "r²SCAN+rVV10": 0.33, "optB88-vdW": -0.13, "RPBE": 1.48}, {"member": "RhAl(110)", "rev-vdW-DF2": -0.39, "r²SCAN+rVV10": -0.23, "optB88-vdW": -0.62, "RPBE": 1.13}, {"member": "RuAl(100)", "rev-vdW-DF2": 0.46, "r²SCAN+rVV10": 0.75, "optB88-vdW": 0.19, "RPBE": 1.88}, {"member": "RuAl(110)", "rev-vdW-DF2": -0.64, "r²SCAN+rVV10": -0.58, "optB88-vdW": -0.83, "RPBE": 1.17}, {"member": "γ-TiAl(110)", "rev-vdW-DF2": 0.03, "r²SCAN+rVV10": 0.23, "optB88-vdW": -0.16, "RPBE": 1.41}, {"member": "θ-CuAl₂(001)", "rev-vdW-DF2": 0.32, "r²SCAN+rVV10": 0.6, "optB88-vdW": 0.0, "RPBE": 1.66}, {"member": "θ-CuAl₂(101)", "rev-vdW-DF2": 0.42, "r²SCAN+rVV10": 0.62, "optB88-vdW": 0.18, "RPBE": 1.8}], "agreement": {"margin": 0.05, "all methods but RPBE": {"on_each_member's_sign": {"agree": 7, "disagree": 6, "too_close_to_tell": 2}, "on_each_pair's_order": {"agree": 92, "disagree": 1, "too_close_to_tell": 12}}, "all methods": {"on_each_member's_sign": {"agree": 3, "disagree": 11, "too_close_to_tell": 1}, "on_each_pair's_order": {"agree": 81, "disagree": 4, "too_close_to_tell": 20}}, "r²SCAN+rVV10 against rev-vdW-DF2": {"on_each_member's_sign": {"agree": 11, "disagree": 0, "too_close_to_tell": 4}, "on_each_pair's_order": {"agree": 95, "disagree": 0, "too_close_to_tell": 10}, "mean_difference": 0.197, "mean_absolute_difference_as_percent_of_the_mean_size": 69.2, "mean_absolute_difference_in_changes_between_members_as_percent_of_their_mean_size": 19.6}, "optB88-vdW against rev-vdW-DF2": {"on_each_member's_sign": {"agree": 8, "disagree": 3, "too_close_to_tell": 4}, "on_each_pair's_order": {"agree": 93, "disagree": 0, "too_close_to_tell": 12}, "mean_difference": -0.221, "mean_absolute_difference_as_percent_of_the_mean_size": 77.9, "mean_absolute_difference_in_changes_between_members_as_percent_of_their_mean_size": 11.3}, "RPBE against rev-vdW-DF2": {"on_each_member's_sign": {"agree": 7, "disagree": 5, "too_close_to_tell": 3}, "on_each_pair's_order": {"agree": 84, "disagree": 1, "too_close_to_tell": 20}, "mean_difference": 1.45, "mean_absolute_difference_as_percent_of_the_mean_size": 512.2, "mean_absolute_difference_in_changes_between_members_as_percent_of_their_mean_size": 30.1}}}]}